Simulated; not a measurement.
{"formula": "CoPSe", "space_group": "Pbca", "property": "Bader charges", "method": {"name": "r²SCAN, with Bader's analysis of the density", "program": "our DFT code", "known_error": "In our tests on over 100 crystals, our DFT code's and VASP's mean charges of an element differed by 0.01 e in the median, and by about 0.3 e at most, in perchlorates, where our DFT code's match a calculation with all the electrons."}, "notes": ["A Bader charge is not an oxidation state: in a salt it's usually smaller, and in an alloy it also counts how the atoms share the space.", "Our own script averages the atoms' charges, and gives any maximum of the density on a bond between two like atoms of a non-metal or metalloid to those atoms."], "values": {"mean_charges_e": {"Co": 0.36, "P": 0.0, "Se": -0.36}, "mean_basin_volumes_Å3": {"Co": 10.3, "P": 15.1, "Se": 18.7}}, "structure": {"cell": {"a": 5.577, "b": 5.659, "c": 11.191}, "sites": [["Co", "8c", 0.0135, 0.1787, 0.1198], ["P", "8c", 0.1264, 0.6807, 0.5648], ["Se", "8c", 0.1184, 0.0703, 0.3237]], "relaxed_in": "r²SCAN", "starting_structure": "a calculated one from the Materials Project"}, "ground_state": {"method": "r²SCAN", "program": "our DFT code", "energy_above_hull_meV_per_atom": 0, "magnetic_order": "none"}, "notes_on_the_results": {"notes": ["The remaining notes are on the crystal's structure and ground state.", "At its size, the gap in r²SCAN is typically 20 to 40% too narrow, by our tests, and can be under half the real one."]}, "run_times": {"this_property": ["Our DFT code, r²SCAN single point with Bader charges (24 atoms, 120 k-points): 19 s on 16 vCPUs (AMD EPYC)."]}}